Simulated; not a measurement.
{"film": "amorphous InGaZnO₄ of low density (5.24 g/cm³)", "defect": "an oxygen vacancy", "method": "Plane-wave PAW DFT in VASP 6.6.1, with the potentials In_d, Ga_d_GW, Zn, O and H, at 450 eV, in a periodic amorphous cell of about 72 metal atoms, made self-consistent at the one k-point (¼, ¼, ¼). Each run begins with a rough one in PBEsol, which in a charged cell gives a BRMIX warning, as it starts from neutral atoms. Every run is a single point at a structure that r²SCAN relaxed in our DFT code, in a cell that a learned potential had quenched. A defect's structure is a minimum from a search about one site. It needn't be the lowest there, nor its charge the stable one. The cell has one defect for about 100 O, and a uniform background cancels any charge. Its O are matched to the perfect film's by the least movement, which also names any vacant site, and a distance from the defect is from the nearest of that site and its H. r²SCAN and LAK are meta-GGAs, and HSE06 is a screened hybrid. A shift is a core electron's binding energy, as XPS sees it, less its element's mean in the perfect cell. An initial-state shift has no hole, and is that of the depth of r²SCAN's 1s level, for the metals too. A shift with the hole comes from the cost in total energy of taking an electron from one atom's O 1s, In 3d, Ga 2p or Zn 2p shell and out of the cell, while the valence electrons relax, without spin, and the atoms and the other core electrons are held. That cost less the 1s level's depth is set against its mean over eight O, or two atoms of that metal, drawn at random from the perfect cell, and the difference is added to the initial-state shift. A defect's cell is aligned with the perfect one on the levels of the half of the atoms that lie furthest from the defect. The atoms described are any hydroxyl's O, the nearest metal to any H on metal and, where electrons are trapped, the nearby metal or pair of metals whose spheres gain most s electrons in r²SCAN. Beside an H, those must also match the metals that hold the electrons in our DFT code. If that leaves no O or no metal, the most changed one is added, which is that within 4 Å whose 1s level the defect moves most, up or down. In, Ga and Zn count as bonded to O within 2.65, 2.35 and 2.5 Å, and to H within 2.45, 2.2 and 2.25, and H to O within 1.3.", "film's_making": "The film is modelled by 8 cubic, periodic and stoichiometric cells of 168 atoms, with no surface and no hydrogen of their own. A learned potential cooled each from a melt, at 10 K/ps from 1,900 to 700 K, in a swollen box that it then released, which left it less dense, with wider voids. r²SCAN relaxed the cells to zero pressure, though a cube keeps a shear stress of about 1 GPa, and aged them: it put a vacancy (neutral, and +2) or a proton at each O, or a hydride beside each metal atom, relaxed, undid that and relaxed again, and kept any form that was over 0.04 eV lower with no O–O or metal–metal bond. A wider search can still find lower ones. A sputtered or ALD film isn't made so, and its structure may differ.", "known_errors": "An initial-state shift can have the wrong sign beside a defect: in our first 450 or so defects, r²SCAN's hole added 0.4 to 1.0 eV at a hydroxyl, and took 0.3 to 1.0 eV from a metal with trapped electrons, 0.2 ± 0.1 from a hydride's metal and 0.1 ± 0.2 from an O beside a vacancy. Beside a charged defect that was alone, with no free carriers, the shifts would be roughly 0.2 eV higher for each positive charge and lower for each negative one, which can be 100% of them, and that isn't added. The few drawn atoms leave the zero of the shifts with a hole unsure by about 0.04 eV, or 8% of a shift of 0.5 eV. In five defects' cells, a cutoff of 600 eV or four k-points moved r²SCAN's shifts by at most 0.01 eV, or 2% of their mean size. Between gases, such shifts were within about 5% of those of PySCF with all electrons, though each metal had only two or three gases. No larger cell was tried, and no second code has repeated a film.", "lab_check": "Against hydroxyls' measured O 1s shifts in eight crystalline hydroxides and oxyhydroxides, r²SCAN's were 14% (0.16 eV) off on average, mostly too small, which passes our bar of 25%. LAK's and HSE06's were 12% off. In amorphous InGaZnO₄, ZnGa₂O₄ and ZnAl₂O₄, seven separations of O 1s from a metal's line, less the same in that metal's own oxide, were 92% (0.23 eV) off in r²SCAN, which misses that bar, though the sources themselves scatter by 0.1 to 0.3 eV. The shifts of metal–metal bonds in GaSe and InSe had the right sign and were 33% too small, but are too few for a test. No shift at a vacancy or a hydride was checked.", "series": "XPS shifts: oxygen vacancies in amorphous InGaZnO₄ of low density (5.24 g/cm³)", "cell": {"name": "cell 5, site 109", "atoms_with_no_defect": "In24 Ga24 Zn24 O96", "side_Å": 13.19, "film's_density_g/cm³": 5.24}, "charge": "0", "metals_about_the_vacant_site_in_the_perfect_film": "Ga2Zn", "atoms_within_4_Å_of_the_defect_or_described_below,_by_their_numbers_in_this_cell,_xyz_in_Å": "the vacant site: 0.00 0.00 0.00; Ga 27: 0.01 1.14 -0.91; Ga 33: 1.51 -0.57 -0.02; Zn 67: -1.20 -1.49 -0.27; O 93: -1.41 0.14 -1.61; O 87: 0.65 -2.20 0.55; O 132: -0.30 2.81 -0.03; O 140: 2.10 -0.92 -1.80; O 147: -2.36 1.33 1.43; Zn 62: -0.78 2.27 1.92; O 101: 2.82 -0.10 1.26; O 116: 0.74 1.81 -2.48; O 146: -0.93 -2.72 -1.77; O 113: -3.03 -1.51 0.25; O 80: 1.05 2.22 2.56; Ga 26: -3.60 0.17 0.77; Zn 52: 2.21 0.61 -2.92; Ga 43: 2.53 1.08 2.70; Zn 63: -3.17 0.86 -2.23", "about_this_form": ["The perfect film here is a lower form of the cell, to which the search for this defect led, though the drawn atoms are the first form's."], "atoms": [{"line": "O 1s of atom 132", "is": "the most changed O within 4 Å", "neighbours_(and_how_many_O_each_metal_has)": "Ga at 1.92 Å (3 O), Zn at 1.93 Å (3 O), Zn at 1.94 Å (4 O), Zn at 2.08 Å (4 O)", "from_the_defect_Å": 2.83, "in_the_perfect_film": "Zn at 1.85 Å (3 O), Ga at 1.88 Å (4 O), Zn at 2.00 Å (4 O), Zn at 2.09 Å (4 O)", "moved_from_there_Å": 0.31, "initial-state_shift_in_r²SCAN_eV": 0.96, "of_which_the_change_from_the_perfect_film_eV": 0.62, "shift_with_the_hole_eV": {"r²SCAN": 0.91, "LAK": 0.9, "HSE06": 0.95}}, {"line": "Ga 2p of atom 33", "is": "a metal with a share of the trapped electrons", "neighbours": "O at 1.90, 1.90 and 1.93 Å; nearest metal Ga at 2.44 Å", "from_the_defect_Å": 1.62, "in_the_perfect_film": "O at 1.85, 1.85, 1.87 and 1.89 Å; nearest metal Zn at 2.82 Å", "moved_from_there_Å": 0.33, "s_electrons_gained_in_r²SCAN": 0.09, "initial-state_shift_in_r²SCAN_eV": 0.54, "of_which_the_change_from_the_perfect_film_eV": 0.04, "shift_with_the_hole_eV": {"r²SCAN": 0.13, "LAK": 0.11, "HSE06": 0.11}}, {"line": "Ga 2p of atom 27", "is": "a metal with a share of the trapped electrons", "neighbours": "O at 1.86, 1.87 and 1.92 Å; nearest metal Ga at 2.44 Å", "from_the_defect_Å": 1.45, "in_the_perfect_film": "O at 1.79, 1.81, 1.83 and 1.88 Å; nearest metal Zn at 2.66 Å", "moved_from_there_Å": 0.48, "s_electrons_gained_in_r²SCAN": 0.07, "initial-state_shift_in_r²SCAN_eV": 0.29, "of_which_the_change_from_the_perfect_film_eV": 0.4, "shift_with_the_hole_eV": {"r²SCAN": -0.14, "LAK": -0.17, "HSE06": -0.18}}], "other_atoms_within_4_Å": {"columns": "the atom (and its neighbours), its distance from the defect in Å, its initial-state shift in r²SCAN, and the change in that from the perfect film, in eV", "rows": ["Zn 67 (4 O) 1.93 0.44 0.30", "O 93 (InGaZn2, was GaZn2) 2.15 0.04 0.46", "O 87 (InGaZn2) 2.36 0.64 0.13", "O 140 (Ga2Zn) 2.91 0.13 -0.22", "O 147 (InGaZn) 3.07 -0.45 0.06", "Zn 62 (4 O) 3.07 0.17 0.38", "O 101 (InGa2) 3.10 0.60 -0.11", "O 116 (Ga2Zn) 3.15 0.03 -0.17", "O 146 (In3Zn) 3.38 0.18 0.01", "O 113 (InGaZn) 3.40 -0.08 -0.03", "O 80 (InGaZn) 3.55 0.24 0.21", "Ga 26 (4 O) 3.69 -0.32 -0.06", "Zn 52 (4 O) 3.71 -0.06 0.00", "Ga 43 (4 O) 3.86 0.45 0.01", "Zn 63 (4 O) 3.97 -0.05 0.29"]}, "initial-state_shifts_in_r²SCAN_of_the_cell's_95_O": {"mean_change_from_the_perfect_film_of_the_10_within_4_Å_eV": 0.1, "greatest_eV": {"here": 0.96, "at_the_same_sites_in_the_perfect_film": 0.74}, "number_over_+0.8_eV": {"here": 3, "at_the_same_sites_in_the_perfect_film": 0}}, "mean_seconds_for_one_hole_on_16_vCPUs,_with_the_last_two_starting_from_r²SCAN's_orbitals": {"the start in PBEsol": 242, "r²SCAN": 408, "LAK": 450, "HSE06": 2609}, "run_times": ["r²SCAN ground state, with core levels and field gradients, in VASP, 2 runs (167 to 168 atoms): 510 to 583 s each on 16 vCPUs (AMD EPYC, Intel Xeon).", "single points with a core hole in r²SCAN, then LAK, then HSE06, in VASP, 3 runs (167 atoms): 2,628 to 5,094 s each on 16 vCPUs (AMD EPYC, Intel Xeon).", "LAK ground state, with core levels and field gradients, in VASP (167 atoms): 636 s on 16 vCPUs (AMD EPYC).", "HSE06 ground state, with core levels and field gradients, in VASP (167 atoms): 2,966 s on 16 vCPUs (AMD EPYC)."]}